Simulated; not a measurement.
{"formula": "Na3IrO4", "space_group": "Cmmm", "property": "band gap", "method": {"name": "HSE06, without phonons or spin–orbit coupling", "program": "dft", "known_error": "In our one test on a magnet of a 4d or 5d metal HSE06's gap was about 2 eV wider than the measured one, and in 44 magnetic insulators of 3d metals it missed by 0.7 eV on average."}, "notes": ["Whether the gap is direct is judged in the zone of the magnetic cell, which is twice as large as the crystal's primitive cell and folds its bands.", "Spin–orbit coupling, which is left out, may change this gap.", "An atomic sphere holds only a third to three quarters of a 4d or 5d ion's spin.", "The remaining notes are on the crystal's structure and ground state.", "The magnetic orders were compared without spin–orbit coupling, which is strong on Ir, and can change which is lowest.", "r²SCAN can choose the wrong magnetic order, or give one to a crystal that really has none."], "caution": "The crystal's structure or ground state is in some doubt; see the notes after the results.", "structure": {"cell": {"a": 6.399, "b": 9.073, "c": 3.183}, "sites": [["Na", "2a", 0, 0, 0], ["Na", "4f", 0.25, 0.25, 0.5], ["Ir", "2b", 0.5, 0, 0], ["O", "4h", 0.2958, 0, 0.5], ["O", "4i", 0, 0.2903, 0]], "relaxed_in": "r²SCAN", "starting_structure": "a calculated one, made by putting other elements into a structure from the Materials Project or the Crystallography Open Database and relaxing it with the learned potential PET-OMat"}, "values": {"band_gap_eV": 2.26, "gap_type": "indirect", "least_direct_gap_eV": 2.45, "band_gap_with_spin_orbit_eV": null, "sizes_of_the_largest_moments_within_atomic_spheres_μB": {"Ir": 0.82, "O": 0.33}}, "ground_state": {"method": "r²SCAN", "program": "dft", "energy_above_hull_meV_per_atom": 18, "band_gap_eV": 1.0, "band_gap_with_spin_orbit_eV": 0.93, "magnetic_order": "antiferromagnetic"}, "notes_on_the_results": {"notes": ["HSE06 with spin–orbit coupling isn't set up here for magnets. The change that the coupling makes in r²SCAN would leave a gap of 2.19 eV, but what it does to this partly filled shell there needn't hold in HSE06.", "The remaining notes are on the crystal's structure and ground state.", "The crystal lies 18 meV per atom above another structure of this formula, one from our own calculations in space group C2/m.", "By the formula's charges, its Ir has four 5d electrons, and in an octahedron spin–orbit coupling usually leaves such an ion with no moment (J = 0). So the real crystal may well have no moments on Ir, and no order of them. In our tests K₂OsBr₆ and Ba₂YIrO₆ kept their moments even with the coupling, though both are really non-magnetic (Warzanowski et al., doi:10.1103/PhysRevB.108.125120, 2023; and Hammerath et al., arXiv:1707.06027, 2017)."]}, "run_times": {"this_property": ["HSE06 single point with band energies (16 atoms, 48 k-points, bands at 2 k-points, spin-polarised): 18 s on 16 vCPUs (AMD EPYC)."]}}